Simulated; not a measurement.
{"formula": "Ba2In3Ga4Al", "space_group": "P-4m2", "property": "Bader charges", "method": {"name": "r²SCAN, with Bader's analysis of the density", "program": "our DFT code", "known_error": "In our tests on over 100 crystals, our DFT code's and VASP's mean charges of an element differed by 0.01 e in the median, and by about 0.3 e at most, in perchlorates, where our DFT code's match a calculation with all the electrons."}, "notes": ["Sites are numbered by element in the order of the structure's list, and are given only where an element's atoms differ by 0.05 e or more.", "A Bader charge is not an oxidation state: in a salt it's usually smaller, and in an alloy it also counts how the atoms share the space.", "Our own script averages the atoms' charges, and gives any maximum of the density on a bond between two like atoms of a non-metal or metalloid to those atoms.", "Electrons between the atoms, as in an electride, count as an atom's unless the density has a maximum there."], "structure": {"cell": {"a": 4.74, "c": 11.305}, "sites": [["Ba", "2g", 0, 0.5, 0.2506], ["In", "1a", 0, 0, 0], ["In", "2g", 0, 0.5, 0.6305], ["Ga", "1c", 0.5, 0.5, 0.5], ["Ga", "1d", 0, 0, 0.5], ["Ga", "2g", 0, 0.5, 0.8719], ["Al", "1b", 0.5, 0.5, 0]], "relaxed_in": "r²SCAN", "starting_structure": "a calculated one from the Alexandria database"}, "values": {"mean_charges_e": {"Ba": 1.23, "In": -0.21, "Ga": -0.56, "Al": 0.42}, "charges_of_unlike_sites_e": {"In1": -0.13, "In2": -0.26, "Ga1": -0.34, "Ga2": -0.34, "Ga3": -0.78}, "mean_basin_volumes_Å3": {"Ba": 27.8, "In": 26.6, "Ga": 24.7, "Al": 20.0}}, "ground_state": {"method": "r²SCAN", "program": "our DFT code", "energy_above_hull_meV_per_atom": 37, "magnetic_order": "none"}, "run_times": {"this_property": ["Our DFT code, r²SCAN single point with Bader charges (10 atoms, 384 k-points): 37 s on 4 vCPUs (AMD EPYC)."]}}